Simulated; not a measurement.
{"formula": "MgRh2Al10", "space_group": "Cmcm", "property": "plasma frequency and Fermi velocity", "method": {"name": "r²SCAN", "program": "The DFT code and BoltzTraP2 26.3.1", "known_error": "In our tests on 28 metals, its plasma frequencies missed the measured ones by 13% in the median and were mostly too high, most of all in the magnets Fe and FeSn, at 1.7 and 2.6 times the measured."}, "notes": ["BoltzTraP2 interpolated the bands from 1584 irreducible k-points. The sums over the Fermi surface are at 300 K, without spin–orbit coupling. The plasma frequency is Drude's, unscreened. All electrons are taken to have one mean free path λ, which isn't calculated. Correlations that make electrons heavier are left out."], "structure": {"cell": {"a": 9.05, "b": 10.128, "c": 9}, "sites": [["Mg", "4c", 0, 0.1278, 0.25], ["Rh", "8d", 0.25, 0.25, 0], ["Al", "8e", 0.2264, 0, 0], ["Al", "8f", 0, 0.1498, 0.5991], ["Al", "8f", 0, 0.3768, 0.0514], ["Al", "8g", 0.1476, 0.6259, 0.25], ["Al", "8g", 0.2197, 0.3634, 0.25]], "relaxed_in": "r²SCAN", "starting_structure": "a calculated one from the Alexandria database"}, "values": {"plasma_frequency_eV": 2.99, "rms_fermi_velocity_1e5_m_per_s": 5.32, "resistivity_times_mean_free_path_1e-16_ohm_m2": 31.3, "lowest_plasma_frequency_eV": 2.49, "highest_plasma_frequency_eV": 3.21, "resistivity_times_mean_free_path_along_best_axis_1e-16_ohm_m2": 27.8, "resistivity_times_mean_free_path_along_worst_axis_1e-16_ohm_m2": 41.5}, "ground_state": {"method": "r²SCAN", "program": "dft", "energy_above_hull_meV_per_atom": 17, "magnetic_order": "none"}, "notes_on_the_results": {"notes": ["The plasma frequency is 3.21 eV along c, 3.21 along a and 2.49 along b, with a root mean square of 2.99. On their own k-mesh, these sums have 0.19 states per eV and atom at the Fermi level.", "The resistivity times λ is 27.8 × 10⁻¹⁶ Ω m² along a, 27.9 along c and 41.5 along b, with a harmonic mean of 31.3."]}, "run_times": {"this_property": ["r²SCAN single point with band energies, 10 runs (26 atoms, 108 k-points): from 11 s (bands at 42 k-points) to 56 s (bands at 640 k-points) on 16 vCPUs (AMD EPYC), summing to 5.8 min.", "BoltzTraP2, band interpolation and Boltzmann transport, 5 runs (26 atoms, 8 bands): from 3 s (42 irreducible k-points) to 15 s (1,584 irreducible k-points) on 4 vCPUs (AMD EPYC), summing to 31 s.", "Together these used 95 vCPU-minutes."]}}